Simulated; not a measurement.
{"material": "Re(0001) on B-ended Ta₂B(001) (CuAl₂ structure)", "family": "metal films on borides", "design": {"metal": "Re(0001)", "substrate": "Ta2B(001):B"}, "interface": "Re(0001) on B-ended Ta₂B(001) (CuAl₂ structure)", "metal_structure": "hcp", "model": "A clean film on a clean face, at 0 K. It is strained to a common cell with at least six of its atoms to a layer, and never to a smaller one or a multiple of that, even where the two lattices match, so it usually meets the face at many different sites. The work of adhesion is the work to part them, or twice the metal's surface energy if that is less. The contact angle follows from it by the Young–Dupré equation.", "method": "r²SCAN+rVV10 with PAW at 450 eV, in the DFT code. The learned potential PET-MAD searched for the face's reconstruction and the film's placing, and DFT relaxed the lowest that it found, with the ceramic's lower half held and the film's outer layers rigid. There is no dipole correction. Each material's crystal and surface energy, and an insulator's band edges, were calculated once beforehand, and aren't among this design's timed runs.", "check_against_measurements": {"summary": "The work of adhesion was compared with published wetting, mostly read at second hand (Samsonov 1973, Passerone 2006 and 2007, and others). Nearly all is of liquid drops, whose works were divided by 0.78, the median ratio of the liquids' measured tensions to the calculated surface energies. On 18 pairs, changes were 1.21 J/m² off, against 1.36 for predicting none. All 18 were calculated to wet fully, though 13 were measured at over 90°, perhaps on oxidised faces. Each value is then twice the metal's surface energy, whatever the substrate. With one disputed pair, Cu on TiB₂, the method is no better than predicting no change. The height is unchecked. Those pairs are all on TiB₂, ZrB₂ and HfB₂, so the other borides are unchecked, as are films of Sb, Bi and compounds.", "properties": {"work of adhesion": {"bar": "missed, with an error in a change of 1.21 J/m² where at most 0.45 was allowed, and 55% of signs right where 80% were needed", "least_change_taken_as_resolved": "1.3 J/m²"}}}, "warnings": ["This face's ending names its highest atoms, or an ionic crystal's highest cation, which needn't make up its whole outer plane."], "work_of_adhesion_J_per_m2": 5.51, "work_to_part_J_per_m2": 5.51, "work_to_part_before_sides_relax_J_per_m2": 6.32, "work_to_part_by_PET_MAD_J_per_m2": 5.21, "given_back_as_sides_relax_J_per_m2": {"film": 0.42, "ceramic": 0.39}, "contact_angle_degrees": 44, "metal_surface_energy_J_per_m2": 3.21, "ceramic_surface_energy_mean_of_both_faces_J_per_m2": 3.34, "first_layer_above_highest_ceramic_atom_angstrom": 1.57, "first_layer_to_nearest_ceramic_atom": {"Re–Ta": {"least_angstrom": 2.64, "mean_angstrom": 2.77, "film_atoms": 15, "film_atoms_near_the_least": 14, "near_means_within_angstrom": 0.35}, "Re–B": {"least_angstrom": 2.0, "mean_angstrom": 2.25, "film_atoms": 15, "film_atoms_near_the_least": 11, "near_means_within_angstrom": 0.35}}, "in_the_top_angstrom_of_a_cell_of_the_bare_face": "2 B and 4 Ta", "area_angstrom2": 100.1, "film_principal_strains": [0.0279, -0.0109], "angle_as_laid_between_film_shortest_in_plane_bond_and_face_shortest_repeat_degrees": 15.9, "k_mesh": [3, 2, 1], "crystals": ["Ta₂B is indexed in I4/mcm, with a = 5.775 Å, c = 4.853 Å, as DFT relaxed it. It started from the Crystallography Open Database's entry 1511330, which PET-MAD relaxed first."], "structure_relaxed_by_PET_MAD": {"cell_angstrom": [[5.775, 5.775, 0.0], [-11.55, 5.775, 0.0], [0.0, 0.0, 27.428]], "elements": ["Ta", "Ta", "Ta", "Ta", "Ta", "Ta", "Ta", "Ta", "Ta", "Ta", "Ta", "Ta", "B", "B", "B", "B", "B", "B", "Ta", "Ta", "Ta", "Ta", "Ta", "Ta", "Ta", "Ta", "Ta", "Ta", "Ta", "Ta", "B", "B", "B", "B", "B", "B", "Ta", "Ta", "Ta", "Ta", "Ta", "Ta", "Ta", "Ta", "Ta", "Ta", "Ta", "Ta", "B", "B", "B", "B", "B", "B", "Ta", "Ta", "Ta", "Ta", "Ta", "Ta", "Ta", "Ta", "Ta", "Ta", "Ta", "Ta", "B", "B", "B", "B", "B", "B", "Re", "Re", "Re", "Re", "Re", "Re", "Re", "Re", "Re", "Re", "Re", "Re", "Re", "Re", "Re", "Re", "Re", "Re", "Re", "Re", "Re", "Re", "Re", "Re", "Re", "Re", "Re", "Re", "Re", "Re", "Re", "Re", "Re", "Re", "Re", "Re", "Re", "Re", "Re", "Re", "Re", "Re", "Re", "Re", "Re", "Re", "Re", "Re", "Re", "Re", "Re", "Re", "Re", "Re", "Re", "Re", "Re", "Re", "Re", "Re"], "positions_angstrom": [[-0.946, 7.709, 5.5], [-6.721, 7.709, 5.5], [-0.946, 1.934, 5.5], [-4.828, 9.617, 5.5], [0.947, 3.842, 5.5], [-4.828, 3.842, 5.5], [-3.841, 6.723, 5.5], [-9.616, 6.723, 5.5], [1.934, 6.723, 5.5], [-7.709, 4.83, 5.501], [3.841, 4.83, 5.501], [-1.934, 4.83, 5.501], [-2.887, 8.663, 6.632], [2.888, 2.888, 6.632], [-2.887, 2.888, 6.632], [-5.775, 5.776, 6.638], [0.0, 0.001, 6.638], [0.0, 5.776, 6.638], [-3.855, 10.583, 7.89], [1.92, 4.808, 7.89], [-3.855, 4.808, 7.89], [-6.743, 3.856, 7.889], [-6.743, 9.631, 7.889], [-0.968, 3.856, 7.889], [-1.92, 6.743, 7.889], [-7.695, 6.743, 7.889], [-1.92, 0.968, 7.889], [-4.807, 7.696, 7.89], [0.968, 1.92, 7.89], [0.968, 7.696, 7.89], [-5.775, 5.775, 9.082], [0.0, 0.0, 9.082], [-0.0, 5.775, 9.082], [-2.888, 8.663, 9.082], [2.888, 2.888, 9.082], [-2.888, 2.888, 9.082], [-0.966, 7.682, 10.384], [-6.686, 7.694, 10.298], [-0.991, 1.919, 10.347], [-4.784, 9.634, 10.35], [0.911, 3.861, 10.303], [-4.814, 3.867, 10.38], [-3.828, 6.757, 10.368], [-9.663, 6.709, 10.32], [1.89, 6.74, 10.352], [-7.67, 4.812, 10.351], [3.885, 4.845, 10.32], [-1.951, 4.797, 10.365], [-2.823, 8.689, 11.715], [-8.662, 8.663, 11.383], [-2.954, 2.857, 11.705], [-5.752, 5.842, 11.686], [0.001, -0.002, 11.694], [-0.029, 5.707, 11.697], [-3.805, 10.656, 12.758], [1.914, 4.737, 12.699], [-3.902, 4.816, 12.894], [-6.714, 3.956, 12.846], [-6.701, 9.603, 12.811], [-1.035, 3.797, 12.767], [-1.871, 6.737, 12.906], [-7.69, 6.818, 12.688], [-1.968, 0.893, 12.755], [-4.736, 7.742, 12.787], [0.925, 1.946, 12.816], [0.942, 7.584, 12.866], [-5.888, 5.964, 13.649], [-0.001, 0.0, 13.594], [0.098, 5.571, 13.652], [-2.856, 8.705, 13.661], [2.887, 2.89, 13.052], [-2.915, 2.844, 13.654], [-0.523, 6.456, 15.466], [1.436, 8.419, 15.334], [-1.391, 8.906, 15.314], [-4.166, 9.664, 15.218], [-6.826, 10.692, 15.333], [-9.443, 11.543, 15.187], [3.359, 10.284, 15.205], [0.575, 10.885, 15.453], [-2.062, 11.554, 15.144], [-4.686, 12.39, 15.31], [-7.363, 13.425, 15.215], [-3.312, 7.06, 15.239], [-0.293, 13.564, 15.194], [-2.859, 14.44, 15.048], [-5.463, 15.318, 15.17], [1.038, 6.742, 17.516], [2.97, 8.656, 17.461], [0.195, 9.39, 17.547], [-2.513, 10.171, 17.435], [-5.188, 10.955, 17.458], [-7.863, 11.781, 17.473], [4.878, 10.562, 17.456], [2.162, 11.318, 17.507], [-0.578, 12.1, 17.484], [-3.199, 12.877, 17.436], [-5.868, 13.666, 17.447], [-1.755, 7.483, 17.535], [-4.437, 8.239, 17.442], [-7.105, 9.028, 17.447], [-3.978, 15.61, 17.392], [-0.551, 6.341, 19.703], [1.374, 8.266, 19.703], [-1.322, 9.036, 19.703], [-4.016, 9.806, 19.703], [-6.712, 10.576, 19.703], [-9.407, 11.346, 19.703], [3.299, 10.191, 19.703], [0.604, 10.961, 19.703], [-2.092, 11.731, 19.703], [-4.787, 12.501, 19.703], [-7.482, 13.271, 19.703], [-3.246, 7.111, 19.703], [-0.166, 13.656, 19.703], [-2.862, 14.426, 19.703], [-5.557, 15.196, 19.703], [0.989, 6.726, 21.928], [2.914, 8.651, 21.928], [0.218, 9.421, 21.928], [-2.477, 10.191, 21.928], [-5.172, 10.961, 21.928], [-7.867, 11.731, 21.928], [4.839, 10.576, 21.928], [2.144, 11.346, 21.928], [-0.552, 12.116, 21.928], [-3.247, 12.886, 21.928], [-5.942, 13.656, 21.928], [-1.706, 7.496, 21.928], [-4.402, 8.266, 21.928], [-7.097, 9.036, 21.928], [-4.017, 15.581, 21.928]]}, "structure_relaxed_by_DFT": {"cell_angstrom": [[5.775, 5.775, 0.0], [-11.55, 5.775, 0.0], [0.0, 0.0, 27.428]], "elements": ["Ta", "Ta", "Ta", "Ta", "Ta", "Ta", "Ta", "Ta", "Ta", "Ta", "Ta", "Ta", "B", "B", "B", "B", "B", "B", "Ta", "Ta", "Ta", "Ta", "Ta", "Ta", "Ta", "Ta", "Ta", "Ta", "Ta", "Ta", "B", "B", "B", "B", "B", "B", "Ta", "Ta", "Ta", "Ta", "Ta", "Ta", "Ta", "Ta", "Ta", "Ta", "Ta", "Ta", "B", "B", "B", "B", "B", "B", "Ta", "Ta", "Ta", "Ta", "Ta", "Ta", "Ta", "Ta", "Ta", "Ta", "Ta", "Ta", "B", "B", "B", "B", "B", "B", "Re", "Re", "Re", "Re", "Re", "Re", "Re", "Re", "Re", "Re", "Re", "Re", "Re", "Re", "Re", "Re", "Re", "Re", "Re", "Re", "Re", "Re", "Re", "Re", "Re", "Re", "Re", "Re", "Re", "Re", "Re", "Re", "Re", "Re", "Re", "Re", "Re", "Re", "Re", "Re", "Re", "Re", "Re", "Re", "Re", "Re", "Re", "Re", "Re", "Re", "Re", "Re", "Re", "Re", "Re", "Re", "Re", "Re", "Re", "Re"], "positions_angstrom": [[-0.946, 7.709, 5.5], [-6.721, 7.709, 5.5], [-0.946, 1.934, 5.5], [-4.828, 9.617, 5.5], [0.947, 3.842, 5.5], [-4.828, 3.842, 5.5], [-3.841, 6.723, 5.5], [-9.616, 6.723, 5.5], [1.934, 6.723, 5.5], [-7.709, 4.83, 5.501], [3.841, 4.83, 5.501], [-1.934, 4.83, 5.501], [-2.887, 8.663, 6.632], [2.888, 2.888, 6.632], [-2.887, 2.888, 6.632], [-5.775, 5.776, 6.638], [0.0, 0.001, 6.638], [0.0, 5.776, 6.638], [-3.855, 10.583, 7.89], [1.92, 4.808, 7.89], [-3.855, 4.808, 7.89], [-6.743, 3.856, 7.889], [-6.743, 9.631, 7.889], [-0.968, 3.856, 7.889], [-1.92, 6.743, 7.889], [-7.695, 6.743, 7.889], [-1.92, 0.968, 7.889], [-4.807, 7.696, 7.89], [0.968, 1.92, 7.89], [0.968, 7.696, 7.89], [-5.775, 5.775, 9.082], [0.0, 0.0, 9.082], [0.0, 5.775, 9.082], [-2.888, 8.663, 9.082], [2.888, 2.888, 9.082], [-2.888, 2.888, 9.082], [-0.967, 7.693, 10.364], [-6.691, 7.695, 10.278], [-0.984, 1.913, 10.323], [-4.785, 9.633, 10.323], [0.913, 3.858, 10.283], [-4.81, 3.86, 10.354], [-3.829, 6.747, 10.34], [-9.651, 6.706, 10.297], [1.898, 6.744, 10.327], [-7.673, 4.807, 10.329], [3.878, 4.847, 10.298], [-1.947, 4.8, 10.341], [-2.822, 8.683, 11.703], [-8.656, 8.669, 11.329], [-2.953, 2.872, 11.693], [-5.753, 5.841, 11.623], [0.001, -0.008, 11.652], [-0.026, 5.709, 11.622], [-3.8, 10.66, 12.729], [1.918, 4.74, 12.668], [-3.91, 4.821, 12.868], [-6.717, 3.961, 12.825], [-6.709, 9.618, 12.784], [-1.012, 3.806, 12.756], [-1.861, 6.722, 12.885], [-7.682, 6.813, 12.665], [-1.973, 0.899, 12.734], [-4.771, 7.747, 12.751], [0.929, 1.926, 12.79], [0.94, 7.594, 12.826], [-5.891, 5.973, 13.66], [-0.007, -0.008, 13.67], [0.138, 5.573, 13.664], [-2.88, 8.679, 13.638], [2.885, 2.889, 13.019], [-2.906, 2.866, 13.643], [-0.545, 6.443, 15.448], [1.416, 8.414, 15.291], [-1.428, 8.903, 15.291], [-4.221, 9.673, 15.152], [-6.882, 10.662, 15.357], [-9.486, 11.546, 15.143], [3.34, 10.284, 15.192], [0.545, 10.87, 15.449], [-2.08, 11.536, 15.104], [-4.661, 12.412, 15.332], [-7.395, 13.426, 15.216], [-3.357, 7.071, 15.213], [-0.331, 13.579, 15.199], [-2.888, 14.422, 15.018], [-5.467, 15.286, 15.171], [1.031, 6.716, 17.459], [2.935, 8.648, 17.395], [0.177, 9.362, 17.506], [-2.522, 10.177, 17.386], [-5.181, 10.954, 17.427], [-7.852, 11.786, 17.438], [4.864, 10.544, 17.414], [2.15, 11.308, 17.469], [-0.571, 12.078, 17.437], [-3.202, 12.886, 17.392], [-5.886, 13.668, 17.417], [-1.766, 7.468, 17.475], [-4.437, 8.228, 17.382], [-7.099, 9.018, 17.404], [-3.962, 15.609, 17.326], [-0.559, 6.341, 19.667], [1.366, 8.266, 19.667], [-1.33, 9.036, 19.667], [-4.024, 9.806, 19.667], [-6.72, 10.577, 19.667], [-9.415, 11.347, 19.667], [3.291, 10.192, 19.667], [0.596, 10.962, 19.667], [-2.1, 11.732, 19.667], [-4.795, 12.502, 19.667], [-7.49, 13.272, 19.667], [-3.254, 7.111, 19.667], [-0.174, 13.657, 19.667], [-2.87, 14.427, 19.667], [-5.565, 15.197, 19.667], [0.981, 6.726, 21.892], [2.906, 8.652, 21.892], [0.21, 9.422, 21.892], [-2.485, 10.192, 21.892], [-5.18, 10.962, 21.892], [-7.875, 11.732, 21.892], [4.831, 10.577, 21.892], [2.136, 11.347, 21.892], [-0.56, 12.117, 21.892], [-3.255, 12.887, 21.892], [-5.95, 13.657, 21.892], [-1.714, 7.496, 21.892], [-4.41, 8.266, 21.892], [-7.105, 9.036, 21.892], [-4.025, 15.582, 21.892]]}, "notes_on_the_results": {"warnings": ["The ceramic's top, from which the height is taken, is at its highest B, and 0.28 Å above the bare face's. Of the atoms in its outer 1 Å, 5 of 6 B have risen by 0.25 to 0.28 Å, 2 of 12 Ta have risen by 0.14 to 0.15 Å and 1 of 6 B has sunk by 0.36 Å. The rest have kept their heights within 0.1 Å."]}, "run_times": ["search of a film's placings with PET-MAD (132 atoms): 88 s on 16 vCPUs (AMD EPYC).", "r²SCAN+rVV10 relaxation of a slab, 5 runs (60 to 132 atoms): 70 to 811 s each on 16 vCPUs (Intel Xeon)."]}